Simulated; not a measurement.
{"formula": "Cd3TeSe2", "space_group": "Fdd2", "property": "band gap under pressure", "method": {"name": "r²SCAN+rVV10, from cells of slightly less and more volume with the shape and atoms relaxed, at 0 K", "program": "dft", "known_error": "In our tests of r²SCAN on nine mostly stiff crystals without moments, the gap's dE/d ln V was on average 1.0 eV from the measured one and its dE/dP 7 meV per GPa, though a soft crystal's error per GPa can be many times that."}, "notes": ["The slopes leave out spin–orbit coupling, which can change them.", "The remaining notes are on the crystal's structure and ground state.", "Without spin–orbit coupling, a narrow gap in r²SCAN+rVV10 of a compound of Sb, Te, Hg or Tl can be too wide as well as too narrow.", "With spin–orbit coupling a gap in r²SCAN+rVV10 is usually too narrow, so it needn't be nearer the real one than the gap without."], "caution": "The crystal's structure or ground state is in some doubt; see the notes after the results.", "values": {"gap_slope_with_pressure_meV_per_GPa": 49.0, "gap_slope_with_log_volume_eV": -2.45, "least_direct_gap_slope_with_log_volume_eV": -2.45, "hydrostatic_bulk_modulus_GPa": 49.9}, "structure": {"cell": {"a": 8.821, "b": 26.462, "c": 12.468}, "sites": [["Cd", "16b", 0.0005, 0.2442, 0], ["Cd", "16b", 0.0106, 0.0804, 0.5064], ["Cd", "16b", 0.0111, 0.418, 0.5096], ["Te", "16b", 0.0012, 0.3309, 0.1297], ["Se", "8a", 0, 0, 0.1314], ["Se", "8a", 0, 0, 0.6313], ["Se", "16b", 0.0002, 0.1649, 0.13]], "relaxed_in": "r²SCAN+rVV10", "starting_structure": "a calculated one from the Alexandria database"}, "ground_state": {"method": "r²SCAN+rVV10", "program": "dft", "energy_above_hull_meV_per_atom": 8, "band_gap_eV": 0.99, "band_gap_with_spin_orbit_eV": 0.83, "magnetic_order": "none"}, "notes_on_the_results": {"notes": ["With 2% less and more volume (steps of 0.02 in ln V), and the shape and atoms relaxed, the pressure changes by +1.04 and −0.95 GPa, which is a bulk modulus of 49.9 GPa. Each 1% of volume changes a by 0.34%, b by 0.34% and c by 0.32%.", "The r²SCAN+rVV10 gap changes by +48 meV when squeezed and by −49 meV when stretched, so dE/d ln V is −2.45 eV and dE/dP is 49.0 meV per GPa.", "The gap stays direct, so the least direct gap has nearly the same slope.", "The remaining notes are on the crystal's structure and ground state.", "The ground state's band edges weren't searched for again with spin–orbit coupling, so its gap with that may be too wide."]}, "run_times": {"this_property": ["r²SCAN+rVV10 relaxation in a fixed cell, 6 runs (24 atoms, 48 k-points): from 26 s (1 step) to 66 s (4 steps) on 16 vCPUs (AMD EPYC), summing to 4.7 min.", "r²SCAN+rVV10 single point with band energies, 3 runs (24 atoms, bands at 17 k-points): from 21 s (15 k-points) to 26 s (32 k-points) on 16 vCPUs (AMD EPYC), summing to 69 s.", "Together these used 93 vCPU-minutes."]}}